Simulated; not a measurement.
{"formula": "La4As3Se", "space_group": "Pmmm", "property": "relaxed structure and formation energy", "method": {"name": "r²SCAN+rVV10", "program": "dft"}, "notes": ["A learned potential took the relaxation's first steps, and DFT finished it. No distortion of lower symmetry was looked for, except any that an order of spins or orbitals brings, so the crystal may be unstable against one.", "The hull is built from a list of measured and predicted phases of these elements, in the same method. Most of those were relaxed by a learned potential and then loosely by DFT, which in a few left the potential's cell as it was.", "The states at the Fermi level are averaged over about 0.1 eV.", "A label such as La1 counts that element's sites, in the structure's order.", "The formation energy is relative to double hcp La, grey As and trigonal Se."], "structure": {"cell": {"a": 4.348, "b": 6.147, "c": 8.702}, "sites": [["La", "1a", 0, 0, 0], ["La", "1c", 0, 0, 0.5], ["La", "2t", 0.5, 0.5, 0.2431], ["As", "1e", 0, 0.5, 0], ["As", "2s", 0.5, 0, 0.2527], ["Se", "1g", 0, 0.5, 0.5]], "relaxed_in": "r²SCAN+rVV10", "before_relaxation": {"source": "a guess, made by putting other elements into a known structure and scaling its cell", "space_group": "Pmmm", "cell": {"a": 4.354, "b": 6.196, "c": 8.776}, "sites": [["La", "1a", 0, 0, 0], ["La", "1c", 0, 0, 0.5], ["La", "2t", 0.5, 0.5, 0.2322], ["As", "1e", 0, 0.5, 0], ["As", "2s", 0.5, 0, 0.2509], ["Se", "1g", 0, 0.5, 0.5]]}}, "values": {"formation_energy_eV_per_atom": -1.991, "energy_above_hull_meV_per_atom": 3, "cohesive_energy_eV_per_atom": 5.59, "band_gap_eV": 0.0, "states_at_fermi_level_per_eV_per_atom": 0.27, "unenhanced_sommerfeld_coefficient_mJ_per_K2_per_mol_of_atoms": 0.63, "density_g_per_cm3": 6.13, "volume_Å3_per_atom": 29.08, "magnetic_order": "none", "dimensions_of_bonding": 3, "is_polar": false, "nearest_neighbours_Å": {"La–As": 3.03, "La–Se": 3.07}, "neighbours": {"La1": "6 As (2 at 3.07 and 4 at 3.09 Å) [LaAs₆ octahedron]", "La2": "4 As at 3.06 Å and 2 Se at 3.07 Å [LaAs₄Se₂ octahedron]", "La3": "4 As (2 at 3.03 and 2 at 3.07 Å) and 2 Se at 3.12 Å [LaAs₄Se₂ octahedron]", "As1": "6 La (4 at 3.03 and 2 at 3.07 Å)", "As2": "6 La (2 at 3.06, 2 at 3.07 and 2 at 3.09 Å)", "Se": "6 La (2 at 3.07 and 4 at 3.12 Å)"}, "lowest_mixture_of_other_formulas": [{"formula": "La3As2Se", "space_group": "Immm", "share_of_atoms": 0.5, "formation_energy_eV_per_atom": -2.037, "structure_is_from": "Alexandria"}, {"formula": "La6As5Se", "space_group": "C2/m", "share_of_atoms": 0.5, "formation_energy_eV_per_atom": -1.95, "structure_is_from": "Alexandria"}], "energy_above_that_mixture_meV_per_atom": 3}, "notes_on_the_results": {"notes": ["Through its 6 As, La1 shares edges with 12 La, and corners with 6 La (La–As–La 179 to 180°). Through their 4 As and 2 Se, La2 and La3 each share edges with 12 La, and corners with 6 La (La–Se/As–La 177 to 180°).", "Another structure of this formula, one built by analogy with a form of La₄Sb₃Se, in space group P2/c, lies 2 meV per atom below the crystal, which counts as a tie, and has nearly the same volume.", "No lower state came from starting with parallel spins."], "on_the_method": {"known_error": "On compounds with a large volume per atom in our tests, it missed measured formation enthalpies by 0.06 eV per atom and volumes by 1.7% on average. Its competing phases and elements may have used any of our builds. Put on one zero, their energies agreed within 0.13 meV per atom in nine of ten, but about one magnetic run in fifty ended in another state."}}, "run_times": {"relaxation_and_ground_state": ["The learned potential PET-MAD, first guess at the structure, which DFT may not use (8 atoms): 15 s on 4 vCPUs (Intel Xeon).", "r²SCAN+rVV10 single point, 5 runs (8 atoms): from 13 s (140 k-points, light settings) to 34 s (360 k-points) on 4 vCPUs (Intel Xeon), summing to 1.9 min.", "r²SCAN+rVV10 relaxation, 2 runs (8 atoms, 4 steps): 12 s (180 k-points) and 28 s (360 k-points) on 16 vCPUs (Intel Xeon).", "r²SCAN+rVV10 single point with band energies (8 atoms, 210 k-points, bands at 192 k-points): 8 s on 16 vCPUs (AMD EPYC).", "Together these used 21 vCPU-minutes."]}}